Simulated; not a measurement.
{"formula": "CaBeTeO5", "space_group": "C2/c", "property": "electric field gradients and quadrupole couplings", "method": {"name": "r²SCAN", "program": "dft", "known_error": "In our tests on 74 crystals, 83 quadrupole couplings of various elements lay typically 10% from the measured ones, and within 25% four times in five, though small ones can be far off."}, "notes": ["The gradients are for atoms at rest. Vzz is the tensor's principal value of largest size. A coupling is the size of eQVzz/h, for the isotope's tabulated quadrupole moment Q (Stone, IAEA, INDC(NDS)-0833, 2021). A site's number counts its element's sites in the structure's order.", "Spin–orbit coupling is left out, which can move the gradients at and beside Te. In our tests it moved some heavy elements' by next to nothing, and Bi's in Bi₂Se₃ by over half.", "The remaining notes are on the crystal's structure and ground state.", "The gap in r²SCAN is typically 20 to 30% too narrow, by our tests."], "structure": {"cell": {"a": 6.517, "b": 8.62, "c": 7.132, "beta": 115.02}, "sites": [["Ca", "4e", 0, 0.3439, 0.25], ["Be", "4e", 0, 0.691, 0.25], ["Te", "4a", 0, 0, 0], ["O", "4e", 0, 0.082, 0.25], ["O", "8f", 0.1013, 0.2021, 0.615], ["O", "8f", 0.1927, 0.4356, 0.9094]], "relaxed_in": "r²SCAN", "starting_structure": "a calculated one from the Alexandria database"}, "values": {"sites": {"Ca": {"Vzz_1e21_V_per_m2": 7.2, "asymmetry": 0.38, "isotope": "43Ca", "quadrupole_coupling_size_MHz": 7.1, "highest_NQR_line_MHz": 1.5}, "Be": {"Vzz_1e21_V_per_m2": 0.094, "asymmetry": 0.13, "isotope": "9Be", "quadrupole_coupling_size_MHz": 0.12, "highest_NQR_line_MHz": 0.06}, "Te": {"Vzz_1e21_V_per_m2": 14.8, "asymmetry": 0.23}, "O1": {"Vzz_1e21_V_per_m2": 13.1, "asymmetry": 0.59, "Vzz_axis": "along c", "isotope": "17O", "quadrupole_coupling_size_MHz": 8.11, "highest_NQR_line_MHz": 2.3}, "O2": {"Vzz_1e21_V_per_m2": 11.6, "asymmetry": 0.16, "Vzz_axis": "at 49° to its shortest bond (to Be)", "isotope": "17O", "quadrupole_coupling_size_MHz": 7.16, "highest_NQR_line_MHz": 2.14}, "O3": {"Vzz_1e21_V_per_m2": 12.6, "asymmetry": 0.17, "Vzz_axis": "at 34° to its shortest bond (to Be)", "isotope": "17O", "quadrupole_coupling_size_MHz": 7.8, "highest_NQR_line_MHz": 2.33}}}, "ground_state": {"method": "r²SCAN", "program": "dft", "energy_above_hull_meV_per_atom": 15, "magnetic_order": "none"}, "notes_on_the_results": {"notes": ["By Löwdin's projections, O1's p orbital along the axis of Vzz holds 1.48 electrons, and the two across it 1.81 each on average; O2's p orbital along the axis of Vzz holds 1.49 electrons, and the two across it 1.79 each on average; O3's p orbital along the axis of Vzz holds 1.47 electrons, and the two across it 1.80 each on average. These counts move charge from anions to cations, so they compare only between sites with like neighbours, and to about 0.03 electron. In our tests such counts followed large changes of a gradient, but not always those of about 10%."]}, "run_times": {"this_property": ["r²SCAN single point with electric field gradients (16 atoms, 245 k-points): 7 s on 16 vCPUs (Intel Xeon).", "r²SCAN single point (16 atoms, 245 k-points): 12 s on 16 vCPUs (Intel Xeon).", "Together these used 5.1 vCPU-minutes."]}}